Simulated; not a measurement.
{"fragment": "cyclo[C(CH3)CH(O)CHCCH]", "formula": "C6H6O", "face": "Ir(100)", "about": "Part of a network of reactions for the thermal atomic layer deposition of Ir on itself. The slab was cut from the crystal at rev-vdW-DF2's lattice (a = 3.859 Å), and is 7.7 Å thick, with its lowest 60% of atoms held. In rev-vdW-DF2 its surface energy is 22% above that of the lowest face that was tried, (111). In rev-vdW-DF2's tests of this slab with Cl, CO and an adatom, a finer k-mesh than the energies' moved an energy of adsorption by up to 0.009 eV (0.5%), a wider cell (where the site was the same) by 0.02 eV (0.9%), and more held layers by 0.06 eV (3.3%), where the percentages are of those energies' mean size. This face is as it was cut. A real clean Ir(100) takes on a denser, nearly hexagonal top layer, which many adsorbates undo, and which wasn't calculated.", "method": "Plane-wave PAW DFT. rev-vdW-DF2 made the structures and vibrations, from starts that learned potentials proposed, and r²SCAN+rVV10, optB88-vdW and RPBE are single points on those structures. optB88-vdW is close kin to rev-vdW-DF2, so their agreement shows little, and RPBE has no dispersion, so it binds large fragments too weakly. A star marks what is adsorbed. Each fragment is alone in its cell on a clean face, where a film that grows is crowded and rough. Energies are electronic, with no zero-point energy unless they say so. The slab is Ir80, with its lowest 48 atoms held, in a cell of 1.19 nm² by 25 Å, with a dipole correction. Its k-mesh is 2×2 shifted for structures and 3×3 shifted for energies, which are extrapolated from a Gaussian smearing of 0.2 eV. Each energy had a search for lower electronic states. rev-vdW-DF2's also tested for a magnet, and the other methods have spin only where it found one. Free molecules and solids were relaxed in rev-vdW-DF2 too, in cells and meshes of their own, and each method has one cutoff for them and the slab. Atoms count as bonded within 1.22 times the sum of their covalent radii plus 0.1 Å, and hollows of different stacking aren't told apart. Wavenumbers are with the slab held still, so by the reduced mass the stretch of a bond to one of its atoms is too low, by up to about half where that atom is much the lighter.", "search": "The learned potential PET-MAD relaxed 112 starts, which were made by docking it at random sites. It then tried 96 changes to the lowest. Another learned potential relaxed 144 more starts. DFT relaxed 2 of the proposed structures.", "known_errors": ["Against 9 binding energies of H, O and small molecules on Ru, Rh and Ir, derived from measurements, the mean absolute error was 0.33 eV (29% of the mean size) in rev-vdW-DF2, 0.49 (43%) in r²SCAN+rVV10, 0.33 (29%) in optB88-vdW and 0.29 (25%) in RPBE. In rev-vdW-DF2, all of them were too strong. RPBE's error is mostly that of NH₃ and two alkanes, which it binds too weakly or not at all. In rev-vdW-DF2, 7 differences between them of over 0.2 eV (0.61 on average) were 25% off, and 100% had the right sign. So rev-vdW-DF2 missed our pass mark (0.2 eV and 25%, with differences under 50% off and 85% right in sign). Trends between faces are barely tested. No measured case had a halogen, a precursor or a large ligand, or was on Mo or a compound.", "A random 75 early fragments were searched again, about three times as hard and from another seed. In rev-vdW-DF2 that found a state over 0.1 eV lower (3% of a mean formation energy) in 6 of them, by at most 0.8 eV. The larger ones among them had had about 50 to 65 starts on PET-MAD, where later ones have 112."], "first_starts_that_became_something_else_on_PET-MAD": {"cyclo[C(CH3)C(O)CHCCH]* + H*": 20, "cyclo[C(CH3)CCCHCH(O)]* + H*": 6, "[CH3][C]12[CH][C][CH][CH]1[O]2*": 4, "CHCCHC(CH3)CO* + H*": 2, "others": 3}, "formation_energy_eV": {"reaction": "6 CH4(g) + H2O(g) → cyclo[C(CH3)CH(O)CHCCH]* + 10 H2(g)", "rev-vdW-DF2": 5.27, "r²SCAN+rVV10": 5.77, "optB88-vdW": 5.37, "RPBE": 7.93, "range": "2.66 eV, 44% of their mean size (0.50 eV without RPBE)", "signs": "agree"}, "in_rev-vdW-DF2": {"bonded": "C to 1 Ir (×2); C to 2 Ir (×2); O to 2 Ir", "bonds_to_the_slab_Å": {"C5–Ir(s)": [2.11], "C6–Ir(s)": [2.21, 2.47], "C8–Ir(s)": [2.09, 2.2], "C9–Ir(s)": [2.07], "O13–Ir(s)": [2.13, 2.23]}, "own_bonds_Å": {"C1–C5": 1.5, "C5–C6": 1.47, "C6–C8": 1.49, "C8–C9": 1.48, "C5–C11": 1.53, "C9–C11": 1.55, "C11–O13": 1.48}, "bader_charge_e": -0.76, "bader_charges_e": {"C1": 0.03, "C5": -0.07, "C6": -0.18, "C8": -0.21, "C9": -0.11, "C11": 0.43, "O13": -0.89}, "work_function_eV": {"clean": 5.81, "with_it": 4.94}, "d_band_centre_of_the_bonded_atoms_when_clean_eV": -2.02, "largest_move_of_a_slab_atom_Å": 0.17, "wavenumbers_cm-1": "131 153 204 223 237 296 342 368 424 448 499 554 573 632 732 756 807 828 863 910 932 969 1008 1086 1104 1155 1195 1226 1246 1293 1353 1413 1424 2871 2906 2911 2978 3006 3062", "poses_and_their_eV_above_it_on_the_structures_mesh": [["C to 1 Ir (×2); C to 2 Ir (×2); O to 2 Ir", 0.0], ["C to 1 Ir (×3); C to 2 Ir; O to 2 Ir", 0.39]], "structure_Å": "C1 0.00 0.00 3.03; H2 0.32 1.05 2.93; H3 0.86 -0.64 2.78; H4 -0.27 -0.17 4.09; C5 -1.19 -0.29 2.16; C6 -1.58 -1.66 1.79; H7 -1.02 -2.52 2.22; C8 -3.04 -1.74 1.57; C9 -3.60 -0.46 2.03; H10 -4.56 -0.37 2.54; C11 -2.46 0.52 2.40; H12 -2.53 0.83 3.46; O13 -2.45 1.82 1.68; Ir(s) -0.91 -0.45 0.07; Ir(s) -0.92 -3.26 0.02; Ir(s) -3.76 -0.42 -0.03; Ir(s) -3.69 -3.15 0.17; Ir(s) -3.77 2.25 0.07; Ir(s) -0.96 2.25 0.08"}, "run_times": ["a search for a fragment's poses with the learned potential PET-MAD (93 atoms): 910 s on 16 vCPUs (Intel Xeon).", "relaxations with a learned potential, and not DFT (93 atoms): 22 s on one shared H100.", "rev-vdW-DF2 relaxation of a slab, 3 runs (80 to 93 atoms): 58 to 256 s each on 16 vCPUs (AMD EPYC, Intel Xeon).", "rev-vdW-DF2 single point on a slab, with a search for lower electronic states, 3 runs (80 to 93 atoms): 29 to 772 s each on 16 vCPUs (AMD EPYC, Intel Xeon).", "r²SCAN+rVV10 single point on a slab, with a search for lower electronic states, 2 runs (80 to 93 atoms): 193 to 273 s each on 16 vCPUs (AMD EPYC).", "optB88-vdW single point on a slab, with a search for lower electronic states, 2 runs (80 to 93 atoms): 49 to 118 s each on 16 vCPUs (AMD EPYC, Intel Xeon).", "RPBE single point on a slab, with a search for lower electronic states, 2 runs (80 to 93 atoms): 56 to 164 s each on 16 vCPUs (AMD EPYC, Intel Xeon).", "rev-vdW-DF2 force constants of an adsorbate by finite differences in the DFT code, 3 runs (93 atoms): 585 to 982 s each on 16 vCPUs (AMD EPYC, Intel Xeon)."]}